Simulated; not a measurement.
{"material": "amorphous Si₇₀C₁₇B₁₃ at 2.531 g/cm³", "nominal_atomic_percent": {"B": 13.0, "C": 17.0, "Si": 70.0}, "how_its_cells_were_made": "Learned potentials (NEPs) cooled 6 melts of about 100 atoms (starting temperature 3000 to 3400 K) at 6.6 to 450 K/ps, at the stated density. Of several coolings of each, the amorphous one of lowest energy was annealed by the learned potential PET-MAD. The amorphous ones were 4 from NEP89 and 2 from the NEP fitted to PBEsol. VASP, in r²SCAN+rVV10 without spin, then relaxed each glass's atoms at 0 K. Springs hindered gas molecules from forming while it was hot. The density is an input. So fast a quench leaves far more dangling bonds than a real film has, and the composition may really crystallise or unmix.", "cell": "Number 3 of 6. One cell's values scatter about the glass's.", "atoms_in_the_cell": {"B": 12, "C": 17, "Si": 69}, "structure": {"method": "A learned potential's quench, last relaxed in r²SCAN+rVV10 by our DFT code.", "cubic_cell_side_angstrom": 11.423, "positions_angstrom": {"B": [[3.98, 1.22, 5.06], [6.83, 11.14, 5.63], [5.38, 10.1, 8.28], [2.72, 6.98, 10.65], [1.57, 11.1, 8.29], [3.0, 6.17, 3.84], [10.57, 7.52, 2.13], [4.56, 8.31, 11.23], [2.0, 11.2, 6.57], [0.85, 10.58, 1.67], [6.87, 8.53, 5.92], [6.01, 2.81, 7.26]], "C": [[4.49, 9.02, 7.59], [3.93, 9.62, 0.37], [1.92, 7.35, 7.38], [4.01, 7.54, 9.97], [4.52, 2.95, 7.86], [1.06, 11.03, 5.29], [2.22, 1.21, 8.79], [6.09, 9.82, 5.15], [3.25, 8.9, 4.85], [1.74, 7.72, 0.18], [3.53, 0.23, 6.28], [11.39, 10.25, 0.45], [1.41, 6.61, 4.27], [2.03, 9.88, 9.36], [8.13, 10.94, 6.47], [4.79, 11.25, 9.16], [1.45, 9.48, 2.6]], "Si": [[2.47, 7.41, 5.58], [9.95, 9.26, 1.38], [7.06, 3.61, 5.75], [8.34, 4.79, 1.79], [5.26, 6.35, 9.11], [0.82, 9.12, 10.62], [9.0, 6.73, 2.88], [9.23, 2.67, 2.17], [8.8, 3.38, 9.67], [3.86, 1.12, 7.98], [8.45, 9.94, 11.16], [4.4, 5.86, 5.5], [4.85, 3.42, 1.89], [8.59, 5.24, 10.95], [5.97, 1.51, 5.61], [0.37, 6.58, 0.86], [2.08, 5.55, 7.91], [4.02, 7.9, 3.34], [7.7, 0.9, 2.46], [10.6, 3.04, 4.09], [7.3, 9.67, 7.58], [0.29, 4.46, 8.95], [9.02, 0.87, 7.3], [4.48, 4.09, 9.43], [4.36, 9.92, 5.94], [8.9, 9.7, 5.32], [4.67, 2.55, 11.13], [9.73, 4.35, 7.65], [2.28, 10.25, 4.04], [3.37, 10.72, 10.39], [8.37, 8.6, 9.33], [2.72, 8.67, 1.47], [1.46, 1.01, 2.19], [10.62, 8.08, 9.28], [9.94, 6.26, 6.26], [7.15, 6.89, 10.34], [2.67, 2.74, 4.7], [0.16, 5.23, 4.85], [6.38, 5.37, 4.39], [0.43, 8.12, 3.51], [3.54, 4.05, 6.7], [0.79, 2.26, 8.33], [0.9, 2.45, 0.5], [2.59, 1.46, 10.64], [6.86, 11.39, 0.52], [6.14, 7.48, 0.96], [1.56, 4.57, 1.08], [5.7, 1.79, 3.34], [2.51, 5.02, 10.26], [2.97, 4.35, 2.94], [11.25, 9.5, 5.43], [8.43, 10.15, 3.07], [7.36, 1.98, 8.55], [5.44, 7.47, 7.0], [10.68, 6.01, 10.36], [8.01, 7.02, 5.01], [10.27, 11.38, 10.8], [5.03, 10.49, 1.61], [3.65, 0.47, 2.95], [2.99, 8.5, 8.55], [1.1, 3.72, 6.48], [6.12, 9.2, 3.26], [6.02, 0.93, 10.09], [0.77, 1.32, 4.41], [6.13, 5.34, 2.05], [0.06, 7.91, 7.16], [10.07, 2.18, 11.41], [10.93, 0.3, 8.52], [9.25, 2.8, 5.97]]}}, "density": {"method": "It's an input.", "g_per_cm3": 2.53}, "pressure": {"method": "The static pressure at that density, in r²SCAN+rVV10 by our DFT code.", "known_error": "It was within 1.5 GPa of VASP's in 19 films. It depends on the quench, and isn't a prediction of a deposited film's stress.", "gpa": 0.5}, "thermal_conductivity": {"method": "Calculated by the harmonic theory of Allen and Feldman, in r²SCAN+rVV10 without spin, by our plane-wave PAW DFT code. That relaxed the cell's atoms again at its volume, to 0.003 eV/Å, and found its force constants by perturbation theory, at 500 eV and the k-point (¼, ¼, ¼). They were interpolated to 4×4×4 wavevectors, with the long-ranged forces of the Born charges. A mode's diffusivity sums its couplings to the others by the heat flux, and we gave that sum's delta function a Gaussian's standard deviation of 1.4 meV, which is four spacings of the lower half of the modes. The modes have Bose–Einstein statistics, and the structure is frozen at every temperature. Anharmonicity, the long free paths of sound waves, any electrons' heat and a film's interfaces are left out.", "known_error": "It failed its check, and can read far too low. For 17 films of silicon nitride, silicon and carbon at room temperature, it gave a median 0.7 of the measured value, and 0.4 to 1.0 for eight in ten. It told them apart no better than one constant does. Hydrogenated silicon came out at a third of the measured value, and a bulk diamond-like carbon at under a tenth. Three carbon films read 0.8 to 1.5 at room temperature, and 0.4 to 0.9 at 100 K.", "cautions": ["Some of these results are doubtful; see the notes after them."], "at_300_k_w_per_m_k": 0.818, "along_x_y_and_z_at_300_k_w_per_m_k": [0.766, 0.86, 0.828], "by_temperature_w_per_m_k": {"100 K": 0.417, "150 K": 0.594, "200 K": 0.704, "250 K": 0.773, "300 K": 0.818, "400 K": 0.869, "500 K": 0.895, "600 K": 0.91}, "notes_on_the_results": {"cautions": ["In this cell, halving or doubling the Gaussian changes the value at 100 K by 16%."]}}, "dielectric_response": {"method": "Perturbation theory in r²SCAN+rVV10 by our DFT code, on a shifted 2×2×2 mesh, with the ions' part from the harmonic modes at Γ. One soft mode can dominate that part in a cell.", "known_error": "These weren't checked against measurements, and defect levels in a quenched cell's gap can inflate them. In 16 cells the electronic constant was a median 7% above that of a method in VASP, and the static one 11%. In this cell, the program warned that the k-points may be too few for this response.", "electronic_dielectric_constant": 18.1, "static_dielectric_constant": 22.8, "mean_born_charges_e": {"B": 0.27, "C": -3.03, "Si": 0.7}}, "run_times": ["r²SCAN+rVV10 relaxation, perturbation theory with a field and Allen–Feldman sums in our DFT code (98 atoms): 602 s on 16 vCPUs (AMD EPYC)."]}